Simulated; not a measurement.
{"formula": "BaIrAl3", "space_group": "Imma", "property": "orbital make-up of the electronic states", "method": {"name": "r²SCAN, with Löwdin's projections of the states", "program": "our DFT code", "known_error": "In our tests on 61 crystals, our DFT code and VASP agreed within 0.05 eV on a centre and 1 point on a share nine times in ten, but another choice of orbitals often changes a share by 10 to 60% of itself, and typically moves a centre by 0.1 eV, or by 0.3 for an early metal's d and 0.7 for a metal's p."}, "notes": ["Our DFT code projects the states on free atoms' orbitals, made orthogonal by Löwdin's method, and our own script averages over energy, so counts and shares are approximate.", "A shell's centre is the mean energy of the middle 80% of its filled states, over all its element's atoms, and its marks are the means around their 10% and 90% points. Its count includes its share of the bonds, so a formally empty shell has one too.", "Energies are from the Fermi level, and states are counted down to −12 eV, or −17 for Ba 5p and Al 3p. A shell may have gaps between its marks, so its centre is a mean and needn't be a level. Weight in a distant band can pull a mark far out, and the centre too.", "Densities of states are of both spins, and are converged to about 5%, except beside narrow peaks and in dips. Those at the Fermi level are averaged over about 0.1 eV, so beside a steep edge they take in its tail.", "The rest of the states lies in shells that aren't named, such as most elements' outer s, or in no orbital, as between the atoms. Most metals' empty p shells aren't projected on, so their neighbours' counts and shares take in part of that weight.", "The empty d shell of Ba is projected on for the shares, and not for the counts.", "The d shell of Ba is wide enough to take in part of the neighbours' states, so its weight at the Fermi level can be too high.", "These states are calculated without spin–orbit coupling, which would split Ba 5p and Ir 5d."], "values": {"filled_shells": {"Ba 5p": {"electrons_per_atom": 5.9, "centre_eV": -13.94, "lower_mark_eV": -14.3, "upper_mark_eV": -13.0}, "Ir 5d": {"electrons_per_atom": 8.3, "centre_eV": -3.49, "lower_mark_eV": -5.1, "upper_mark_eV": -1.9}, "Al 3p": {"electrons_per_atom": 2.3, "centre_eV": -3.28, "lower_mark_eV": -7.8, "upper_mark_eV": -0.7}}, "states_at_the_fermi_level_per_eV_per_atom": 0.23, "mean_states_per_eV_per_atom_in_ranges_from_the_fermi_level": {"−1.5 to 0 eV": 0.39, "−0.3 to 0 eV": 0.19, "0 to 0.3 eV": 0.27, "0 to 1.5 eV": 0.42}, "shares_at_the_fermi_level_percent": {"Al 3p": 48, "Ir 5d": 23, "Ba 5d": 13, "the rest": 15}, "states_at_the_fermi_level_per_eV_per_atom_of_its_element": {"Ba 5d": 0.15, "Ir 5d": 0.27, "Al 3p": 0.18}}, "structure": {"cell": {"a": 6.353, "b": 9.743, "c": 7.187}, "sites": [["Ba", "4e", 0, 0.25, 0.4029], ["Ir", "4a", 0, 0, 0], ["Al", "4e", 0, 0.25, 0.9157], ["Al", "8g", 0.25, 0.5525, 0.25]], "relaxed_in": "r²SCAN", "starting_structure": "a calculated one from the Open Quantum Materials Database"}, "ground_state": {"method": "r²SCAN", "program": "our DFT code", "energy_above_hull_meV_per_atom": 6, "magnetic_order": "none"}, "notes_on_the_results": {"notes": ["Within 1.5 eV of the Fermi level the density of states, per eV and atom and averaged over about 0.1 eV, is highest (0.56) at −1.00 eV. It stays above half of that from −2.03 to −0.38 eV, which reaches beyond those 1.5 eV. Within 1.5 eV of the Fermi level it is lowest (0.18) at −0.15 eV."]}, "run_times": {"this_property": ["Our DFT code, r²SCAN single point with density of states, 2 runs (10 atoms, 8×8×8 k-mesh, 14×14×14 k-mesh for the density of states): 33 to 34 s each on 16 vCPUs (AMD EPYC).", "Of these, the runs added for the analysis of the shells (methods run: r²SCAN) used 8.8 vCPU-minutes.", "Of these, the runs added for the analysis of the Fermi level (methods run: r²SCAN) used 9.1 vCPU-minutes.", "A calculation may also rest on runs that weren't added for it."]}}